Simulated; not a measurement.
{"formula": "Rb3Pu2ZrSe6", "space_group": "C2/m", "property": "plasma frequency and Fermi velocity", "method": {"name": "r²SCAN+rVV10", "program": "The DFT code and BoltzTraP2 26.3.1", "known_error": "In our tests on 28 metals, its plasma frequencies missed the measured ones by 13% in the median and were mostly too high, most of all in the magnets Fe and FeSn, at 1.7 and 2.6 times the measured."}, "notes": ["BoltzTraP2 interpolated the bands from 3693 irreducible k-points. The sums over the Fermi surface are at 300 K, without spin–orbit coupling. The plasma frequency is Drude's, unscreened. All electrons are taken to have one mean free path λ, which isn't calculated. Correlations that make electrons heavier are left out.", "In reality an actinide's 5f bands are much changed by spin–orbit coupling and by correlation, which are left out, so these figures are only a rough guide wherever those bands reach the Fermi level.", "These are the figures of the magnetic order that is given, and can change much with that order.", "The remaining notes are on the crystal's structure and ground state.", "A partly filled 5f shell has several states in r²SCAN, and a calculation can end in one that is up to 0.1 eV per atom above the lowest, with another gap and another ranking of the magnetic orders. In our tests, r²SCAN's volumes for metals with moments on plutonium ran from 6% too small to 10% too large.", "The ground state's moments on plutonium are the spins alone, without the orbital moments that spin–orbit coupling brings. The real moments on plutonium, and their order, may be quite different, and in many such metals they vanish.", "DFT can miss strong correlation in the 5f bands of plutonium, so the real states at the Fermi level may be quite different.", "r²SCAN+rVV10 can give a metal moments that are too large, or that the real one lacks, and can choose the wrong order."], "caution": "The crystal's structure or ground state is in some doubt; see the notes after the results.", "values": {"plasma_frequency_eV": 0.58, "rms_fermi_velocity_1e5_m_per_s": 0.97, "resistivity_times_mean_free_path_1e-16_ohm_m2": 166, "lowest_plasma_frequency_eV": 0.32, "highest_plasma_frequency_eV": 0.71, "resistivity_times_mean_free_path_along_best_axis_1e-16_ohm_m2": 102, "resistivity_times_mean_free_path_along_worst_axis_1e-16_ohm_m2": 535, "spin_polarisation_of_current_percent": 100}, "structure": {"cell": {"a": 7.24, "b": 12.697, "c": 8.25, "beta": 107.36}, "sites": [["Rb", "2a", 0, 0, 0], ["Rb", "4g", 0, 0.3282, 0], ["Pu", "4h", 0, 0.1657, 0.5], ["Zr", "2d", 0, 0.5, 0.5], ["Se", "4i", 0.2515, 0, 0.6994], ["Se", "8j", 0.2217, 0.3439, 0.6966]], "relaxed_in": "r²SCAN+rVV10", "starting_structure": "a calculated one from the Alexandria database"}, "ground_state": {"method": "r²SCAN+rVV10", "program": "dft", "energy_above_hull_meV_per_atom": 12, "magnetic_order": "ferromagnetic", "kind_of_order_is_decided_in_this_method": false}, "notes_on_the_results": {"notes": ["The plasma frequency is 0.71 eV along a, 0.65 along b and 0.32 normal to the ab plane, with a root mean square of 0.58.", "The resistivity times λ is 102 × 10⁻¹⁶ Ω m² along a, 156 along b and 535 normal to the ab plane, with a harmonic mean of 166.", "The mean plasma frequency is 0.58 eV for the majority spin and 0.00 eV for the minority spin, which add in squares. In these sums the two spins have 0.42 and 0.00 states per eV and atom. With one relaxation time, the current's spin polarisation is 100%, in favour of the majority spin.", "The remaining notes are on the crystal's structure and ground state.", "The magnetic order is undecided, since the lowest states are too close to rank with confidence."]}, "run_times": {"this_property": ["r²SCAN+rVV10 single point with band energies, 17 runs (12 atoms, 384 k-points, spin-polarised): from 5.2 min (bands at 320 k-points) to 12 min (bands at 528 k-points) on 16 vCPUs (Intel Xeon), summing to 2.4 h.", "BoltzTraP2, band interpolation and Boltzmann transport, 4 runs (12 atoms): from 2 s (9 bands, 72 irreducible k-points) to 8 s (10 bands, 1,288 irreducible k-points) on 4 vCPUs (Intel Xeon), summing to 16 s.", "BoltzTraP2, band interpolation and Boltzmann transport (12 atoms, 10 bands, 3,693 irreducible k-points): 33 s on 32 vCPUs (Intel Xeon).", "Together these used 39 vCPU-hours."]}}